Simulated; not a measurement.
{"formula": "YInSeS", "space_group": "P-6m2", "property": "electric field gradients and quadrupole couplings", "method": {"name": "r²SCAN+rVV10", "program": "dft", "known_error": "In our tests on 74 crystals, 83 quadrupole couplings of various elements lay typically 10% from the measured ones, and within 25% four times in five, though small ones can be far off."}, "notes": ["The gradients are for atoms at rest. Vzz is the tensor's principal value of largest size. A coupling is the size of eQVzz/h, for the isotope's tabulated quadrupole moment Q (Stone, IAEA, INDC(NDS)-0833, 2021). A site's number counts its element's sites in the structure's order.", "Spin–orbit coupling is left out, which can move the gradients at and beside In. In our tests it moved some heavy elements' by next to nothing, and Bi's in Bi₂Se₃ by over half."], "caution": "The crystal's structure or ground state is in some doubt; see the notes after the results.", "structure": {"cell": {"a": 4.017, "c": 15.207}, "sites": [["Y", "2g", 0, 0, 0.2426], ["In", "1c", "1/3", "2/3", 0], ["In", "1f", "2/3", "1/3", 0.5], ["Se", "2h", "1/3", "2/3", 0.3517], ["S", "2i", "2/3", "1/3", 0.1453]], "relaxed_in": "r²SCAN+rVV10", "starting_structure": "a calculated one from the Open Quantum Materials Database"}, "values": {"sites": {"Y": {"Vzz_1e21_V_per_m2": 0.9, "asymmetry": 0.0}, "In1": {"Vzz_1e21_V_per_m2": -2.65, "asymmetry": 0.0, "Vzz_axis": "along c", "isotope": "115In", "quadrupole_coupling_size_MHz": 49.6, "highest_NQR_line_MHz": 8.26}, "In2": {"Vzz_1e21_V_per_m2": -2.79, "asymmetry": 0.0, "Vzz_axis": "along c", "isotope": "115In", "quadrupole_coupling_size_MHz": 52.0, "highest_NQR_line_MHz": 8.67}, "Se": {"Vzz_1e21_V_per_m2": 4.03, "asymmetry": 0.0}, "S": {"Vzz_1e21_V_per_m2": 0.87, "asymmetry": 0.0, "isotope": "33S", "quadrupole_coupling_size_MHz": 1.46, "highest_NQR_line_MHz": 0.729}}}, "ground_state": {"method": "r²SCAN+rVV10", "program": "dft", "energy_above_hull_meV_per_atom": 73, "magnetic_order": "none"}, "notes_on_the_results": {"notes": ["By Löwdin's projections, In1's p orbital along the axis of Vzz holds 0.34 electrons, and the two across it 0.30 each on average; In2's p orbital along the axis of Vzz holds 0.36 electrons, and the two across it 0.31 each on average. These counts move charge from anions to cations, so they compare only between sites with like neighbours, and to about 0.03 electron. In our tests an imbalance of under 0.2 electron followed the gradient poorly.", "The remaining notes are on the crystal's structure and ground state.", "At its size, the gap in r²SCAN+rVV10 is typically 20 to 40% too narrow, by our tests, and can be under half the real one."]}, "run_times": {"this_property": ["r²SCAN+rVV10 single point with electric field gradients (8 atoms, 243 k-points): 15 s on 4 vCPUs (AMD EPYC).", "r²SCAN+rVV10 single point (8 atoms, 243 k-points): 17 s on 4 vCPUs (AMD EPYC).", "Together these used 2.1 vCPU-minutes."]}}